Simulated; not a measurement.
{"formula": "Rb2AgNbO4", "space_group": "I-4", "property": "band gap", "method": {"name": "HSE06, without phonons or spin–orbit coupling, but for the values that name the coupling", "program": "dft", "known_error": "In our tests on 25 oxides of early transition metals to which it gave 2 to 4 eV, HSE06 missed the measured gap, mostly an edge of absorption, by 0.4 eV on average, and was usually too wide."}, "notes": ["Coordinates of k are in the reciprocal axes of the conventional cell."], "structure": {"cell": {"a": 6.417, "c": 7.562}, "sites": [["Rb", "2a", 0, 0, 0], ["Rb", "2c", 0, 0.5, 0.25], ["Ag", "2b", 0, 0, 0.5], ["Nb", "2d", 0, 0.5, 0.75], ["O", "8g", 0.1402, 0.3075, 0.6104]], "relaxed_in": "r²SCAN", "starting_structure": "a calculated one from the Alexandria database"}, "values": {"band_gap_eV": 3.62, "gap_type": "indirect", "valence_top_at": "zone-boundary point k = (0, 0, 1)", "conduction_bottom_at": "Γ", "least_direct_gap_eV": 4.56, "least_direct_gap_at": "Γ", "band_gap_with_spin_orbit_eV": 3.59}, "ground_state": {"method": "r²SCAN", "program": "dft", "energy_above_hull_meV_per_atom": 56, "band_gap_eV": 2.57, "magnetic_order": "none"}, "notes_on_the_results": {"notes": ["The gap with spin–orbit coupling is HSE06's, less the 0.03 eV that the coupling takes from the gap in r²SCAN on this structure."]}, "run_times": {"this_property": ["HSE06 single point with band energies (8 atoms, 4×4×4 k-mesh, bands at 1 k-point): 14 s on 16 vCPUs (Intel Xeon).", "r²SCAN+SOC single point with band energies (8 atoms, 4×4×4 k-mesh, with a search for the band edges over many further k-points): 27 s on 16 vCPUs (Intel Xeon).", "Together these used 11 vCPU-minutes.", "Of these, the runs added for a study of the band edges with spin–orbit coupling (methods run: r²SCAN+SOC) used 7.2 vCPU-minutes.", "A calculation may also rest on runs that weren't added for it."]}}